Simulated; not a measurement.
{"film": "Pt", "face": "Pt(111)", "precursor": "Pt(CH3)3Cp", "co_reactants": ["CH3CH(CH3)OH"], "abbreviations": {"CpH": "cyclopentadiene, C5H6", "Cp": "cyclopentadienyl, C5H5"}, "about": "A calculated cycle of thermal atomic layer deposition (ALD), in growth on one face of the film itself, so it says nothing of nucleation on another material. Its values are calculated, and use a measurement only where they say so. The precursor and the process may never have been tried, and volatility wasn't calculated. * marks an adsorbed species, (g) a gas and (s) a solid. Formulas show which atoms are joined, and no multiple bonds.", "caveat": "In rev-vdW-DF2's tests of this slab with Cl, CO and an adatom, a finer k-mesh than the energies' moved an energy of adsorption by up to 0.02 eV (1.5%), a wider cell (where the site was the same) by 0.03 eV (1.7%), and more held layers by 0.04 eV (2.7%), where the percentages are of those energies' mean size.", "series": ["Thermal ALD on Pt(111) with CH3CH(CH3)OH, in which the metal's precursor changes", "Thermal ALD on Pt(111) from Pt(CH3)3Cp, in which the co-reactant changes", "Thermal ALD from Pt(CH3)3Cp and CH3CH(CH3)OH, in which the film or its face changes"], "conditions": "Pt(CH3)3Cp at 10 Pa for 2 s, then CH3CH(CH3)OH at 100 Pa for 10 s, each followed by 5 s in vacuum.", "method": {"slab": "The slab was cut from the crystal at rev-vdW-DF2's lattice (a = 3.954 Å), and is 6.8 Å thick, with its lowest 50% of atoms held.", "dft": "Plane-wave PAW DFT in our DFT code. Each adsorbed fragment and each step was calculated alone on a slab about 11 to 14 Å wide. Learned potentials proposed poses and paths, and rev-vdW-DF2 gave the structures and the adsorbates' harmonic vibrations. r²SCAN+rVV10, optB88-vdW and RPBE are single points on those. optB88-vdW is close kin to rev-vdW-DF2, so their agreement shows little. RPBE has no dispersion, and can leave a molecule unbound on those structures, which acts as a false barrier to its landing, so its kinetics means little for bulky precursors.", "network": "The steps were listed by rule: the loss of each ligand, the scissions of small fragments, chosen transfers of H and of ligands, and the ways to volatile products. A step outside that list may be faster. A metal complex or silane that any of our cycles doses is taken only in the pose in which it lands, even where a step makes it on the face. Some have a form that is lower by 0.2 to about 2 eV, so such a step can be far too slow. A larger ligand breaks down only by the one or two routes that a rough search with the learned potential PET-MAD found easiest, and takes H in one order. That choice matters: for one Ru precursor, adding other cycles' carbon fragments cut the growth 7 to 600 times, and the precursor's own deposition thousands of times.", "rates": "Harmonic transition-state theory, on the adsorbates' own modes less a saddle's lowest, with those under 50 cm⁻¹ raised to that, and ideal gases with their full entropy. There's no tunnelling, and equivalent paths count once. Diffusion and a molecule's landing in its adsorbed state are assumed to have no barrier. An atom joins or leaves a solid, with no barrier, as a bare adatom. On a flat face a lone one usually lies well above the solid, so the last ligand may leave more easily at a real step or island. A metal atom can also do so with one of the face's O, as at a kink, and in a further run with one halogen. Either can give etching, which may or may not be real. Where DFT's layers of a compound film's own elements, or of Al or Zn, gather into islands, atoms also pass straight between those and the solids, which can speed etching as well as growth, though a step's values are a lone adatom's. Other atoms first have to leave theirs.", "simulation": "Our own mean-field rate equations, with 15 sites a nm² and nothing fitted to measurements, ran from the clean face for up to 100 cycles. Residues can go on building up for thousands, so even a growth that isn't marked as still changing may later fall, or stop. By-products never return, one with a metal, Si or B but no C or H leaves no faster than its vapour pressure in that functional allows (where it isn't also a reactant, and the calculated solids and 100 Pa of O2 can make it up; RPBE's is often many powers of ten above the others', and can give false etching), and the face keeps its structure. In a cycle, residues stay on top and block the face, and a solid that their chemical potentials favour is only noted. The precursor was also run by itself, on the steps that all its cycles on this face share, and once more with its metal's carbides, nitrides, oxides and phosphides free to grow and one atomic layer of the film within reach. Any carbon of its own can also become graphite, with no barrier, in a third such run, and in no other. In those three its own O, and its N except on a nitride, are crowded as its other fragments are. No other solid has a surface of its own, so the model can miss the growth of an oxide that ends a real window. The cycles ended sooner only where they repeated exactly, or were very slow to integrate. Any others are marked as still changing if their deposit varied by over 5% plus 0.005 atoms a nm² in the last 30, unless they swing. A swing's mean can depend on the time steps. Bare foreign adatoms that are under 1e-20 a site name no solid, unless the face also holds islands of them, or bare carbon chains.", "crowding": "A fragment's binding weakens as in DFT's layers of it, or of one with the same two or more atoms other than H, and steeply beyond the densest, which a small cell can make too sharp for a large ligand. Any other, and NH3, is raised by the layer's spreading pressure times its van der Waals footprint, and if it's volatile by at most its binding. Any attraction in DFT's layers is left out, unless single atoms gather into islands. A gas with a calculated vapour pressure counts as volatile above 1e-4 Pa, a sharp switch that can itself start or stop the growth. Only this cycle's own layers lend their curves, so another cycle on this face may crowd the same fragment differently. A molecule that may lie on top of the layer takes almost no room, so one that evaporates slowly can pile up past a layer. A metal complex's saddle is raised as its reactants are, and any other by the mean of its two sides. There are no hydrogen bonds between unlike species, so NH3 and H2O are hindered too much. In 5678 of our rev-vdW-DF2 calculations of a fragment or a saddle in a layer of another, made after this rule was chosen, the mean rise was 0.52 eV, and 0.80 eV by this rule, whose mean error was 0.50 eV (77% of the rises' mean size). 40% of those layers were of O, CO, Cl or F, and 75% on pure metals. A full layer can jam, since a step's products need their whole size in it, which can give a false lack of growth. Growth can be very sensitive to those sizes: making one residue 7% smaller cut one cycle's a hundredfold, and giving fragments that differ only in H their own sizes, in place of one, moved some onsets by over 200 K, in several functionals alike. The model also assumes that H crowds only H, that bare metal atoms crowd only each other, that a co-reactant's own O, N, halogen, Si, B, Al or Zn species crowd only each other (but for O beside a halide or oxide precursor), and that all the rest crowd each other. In DFT's layers those groups do crowd each other. The assumption stands in for a real layer's defects and for reactions on top of it, so the groups' amounts can add up to more than a real face holds. One further run has a single group. Where a layer was calculated in two cells, and its lone fragment binds more strongly in the wider one than in the narrower, that gain is left out, as is any smaller repulsion."}, "checks_against_measurements": ["This model missed our pass mark against published processes (70% of each outcome right, and temperatures within 50 K, better than guessing their median and 75% in order). So did an earlier version, whose cases guided its changes. It ran at its own doses, on flat faces, and is fitted to no case, but wasn't built blind to any. Growth counted, self-limited or not, at any temperature that the paper tried, unless one foreign solid stayed favoured. The figures are rev-vdW-DF2's. Its new cases are too few for a pass. Of 6 processes that grew the metal, it grew it in 3, but all of those are just old cases with one more dose. In 6 that grew an oxide or a nitride, it grew no metal, but nothing else either. For 7 precursors, its temperatures of decomposition were a mean 219 K from the published ones (42% of the absolute temperature; +162 K with its sign), or 120 K (23%; +40 K) if their carbon can become graphite, against 85 K for guessing their median. Many of the published ones are only upper bounds, and one is disputed. On the old cases, which are no test of the changes, it grew the metal in 19 of the 24 that did (RPBE in 4, and rev-vdW-DF2 in 2 if every adsorbate crowds every other), and wrongly in 3 of the 11 that didn't. It was off by 78 K (16%; +58 K) in 18 lowest reported temperatures of growth, against 47 K for guessing, and by 267 K (50%; +255 K) in 8 of decomposition, or 126 K (24%; +37 K) with graphite, against 86 K. Temperatures outside 50 to 650 °C count as those ends, and without graphite 9 of the 15 precursors didn't decompose below 650 °C. Most of the processes that grew the metal burn the ligands of Ru, Rh or Ir, and none confirms the model's growth from a chloride, or of a silicide or an aluminide.", "The model also missed our pass mark on published processes for Co, Cu, Ni, Pt, W and four nitrides, with no silicide or aluminide among them. They were listed beforehand, but the model was then changed after runs on closely related cycles, and a few weren't calculated. In rev-vdW-DF2 it grew the metal in 13 of 15 that did (7 if every adsorbate crowds every other, and 4 in RPBE), though two of those were only a Cu precursor's own decomposition. The count stayed at 13 until more of nitrogen's steps were added, which made it 14, but that came after these results had been seen, so the gain is no test. It grew the metal in just 2 of 12 more that had been set aside as poorer tests. It grew a conducting nitride in 2 of 10 that did, and only from 450 °C. Of 28 that gave an oxide, another nitride or nothing, it wrongly grew the conductor in 11 (4 with that crowding), and nothing in 14. With O₂ or O₃ as the only co-reactant, all 12 processes of Co, Cu, Ni and W really gave oxides, but it gave the metal in 7. It was off by a mean 122 K (23% of the absolute temperature; +89 K with its sign) in 11 lowest reported temperatures of growth, most of all on the nitrides, against 79 K for guessing their median. In 11 temperatures of decomposition, many only bounds and none on Cu or Ni, it was off by 264 K (51%; +264 K), or 135 K (26%; +84 K) with graphite, against 66 K. Those figures count as 650 °C the 2 that didn't grow below that, and the 7 that didn't decompose (1 with graphite).", "Against the tabulated enthalpies of 26 whole reactions of 12 precursors (halides, carbonyls and RuO₄), for each molecule of precursor, the mean absolute error was 1.57 eV (47% of the mean size) in rev-vdW-DF2, 1.59 (47%) in r²SCAN+rVV10, 1.94 (57%) in optB88-vdW and 1.76 (52%) in RPBE. Every one was too far uphill in every method, so the methods' spread doesn't show this error. VASP repeated three of them in all but RPBE, and was a further 0.05 to 0.36 eV uphill (2% to 13% of the error). In rev-vdW-DF2, 93 differences between them of over 0.3 eV (5.1 on average) were 15% off, and 95% had the right sign. So rev-vdW-DF2 missed our pass mark (0.5 eV and 15%). For 3 that burn two precursors' ligands, the mean absolute error was 5.53 eV (8.9% of the mean size) in rev-vdW-DF2, 4.46 (7.1%) in r²SCAN+rVV10, 5.67 (9.1%) in optB88-vdW and 4.88 (7.8%) in RPBE. So rev-vdW-DF2 missed our pass mark (the same).", "Against 15 barriers of small molecules on Ru, Rh, Ir and NiAl, derived from measurements (three are those of functionals that match molecular beams, one of them RPBE), the mean absolute error was 0.41 eV (46% of the mean size) in rev-vdW-DF2, 0.50 (55%) in r²SCAN+rVV10, 0.35 (39%) in optB88-vdW and 0.16 (18%) in RPBE. On average rev-vdW-DF2 put the 7 from the gas 0.56 eV (77%) too low, the 5 splittings on the surface 0.29 eV (31%) too low and the 3 recombinations 0.28 eV (22%) too high. In rev-vdW-DF2, 29 differences between them of over 0.2 eV (0.87 on average) were 58% off, and 86% had the right sign. So rev-vdW-DF2 missed our pass mark (0.2 eV and 25%, with differences under 50% off and 85% right in sign). RPBE met it. Trends between faces are barely tested. No measured case had a halogen, a precursor or a large ligand, or was on Mo or a silicide.", "Against 9 binding energies of H, O and small molecules on Ru, Rh and Ir, derived from measurements, the mean absolute error was 0.33 eV (29% of the mean size) in rev-vdW-DF2, 0.49 (43%) in r²SCAN+rVV10, 0.33 (29%) in optB88-vdW and 0.29 (25%) in RPBE. In rev-vdW-DF2, all of them were too strong. RPBE's error is mostly that of NH₃ and two alkanes, which it binds too weakly or not at all. In rev-vdW-DF2, 7 differences between them of over 0.2 eV (0.61 on average) were 25% off, and 100% had the right sign. So rev-vdW-DF2 missed our pass mark (0.2 eV and 25%, with differences under 50% off and 85% right in sign). Trends between faces are barely tested. No measured case had a halogen, a precursor or a large ligand, or was on Mo or a compound."], "this_network": {"fragments": 86, "steps": {"with a saddle": 118, "with no saddle on their lowest proposed path": 4, "with an estimated top": 3, "left out for want of a value": 1}, "layers": 12, "left_out": ["CH3OH* → CH3* + OH*"]}, "how_steps_are_given": "Each functional's list is the reaction energy and the barrier (electronic, in eV), and log10 of the rate constant per second at 200, 300 and 400 °C. All are for the bare face, and count from reactants that lie apart, so crowding changes them. A rate is the constant times each reactant's coverage, and a landing's is for one site at its dose's pressure. The bonds and the prefactor are rev-vdW-DF2's, and the prefactor goes with the electronic barrier at 300 °C. The lists of fastest steps rank only scissions, chosen transfers and desorption, and not additions or most other reverse steps, which may be faster.", "cycle": {"simulation": "rev-vdW-DF2's at 625 °C", "outcome": "self-limited growth, with solid C favoured", "its last cycle's balance for each Pt atom, to two figures, without traces but with side reactions, which an endless supply of gas can make huge": "Pt(CH3)3Cp(g) + 8700 CH3CH(CH3)OH(g) → Pt(s) + 3700 CH3C(CH2)OH(g) + 5000 CH3C(CH3)O(g) + 2.6 CH2CO(g) + 12 C2H2(g) + 6.4 CO(g) + 8700 H2(g)", "route": "One closed route along that cycle's net flows, for one unit of Pt. Others run beside it, so its net reaction needn't be the balance.", "net": {"reaction": "Pt(CH3)3Cp(g) + CH3CH(CH3)OH(g) → Pt(s) + CH3C(CH3)O(g) + 4 C2H2(g) + 4 H2(g)", "electronic energy, and free energy at 200, 300 and 400 °C with each gas at 1 bar, in eV": {"rev-vdW-DF2": [9.41, 3.58, 2.6, 1.61], "r²SCAN+rVV10": [10.23, 4.4, 3.42, 2.43], "optB88-vdW": [9.11, 3.28, 2.3, 1.31], "RPBE": [8.65, 2.82, 1.84, 0.85]}, "agreement": "The functionals agree on the sign at 300 °C, where they differ by up to 1.58 eV, or 62% of its mean size.", "by_other_methods": {"about": "Enthalpy at 298 K, partly from measurement. The gases and the solid's free atoms are in each method, in Gaussians, with rev-vdW-DF2's vibrations. The atoms condense by their elements' measured enthalpies of sublimation (CRC Handbook, 2000), and a compound forms from its elements in rev-vdW-DF2. It has no spin–orbit coupling, whose lowering of a heavy atom would put deposition further downhill. No rate or simulation uses it. Against the tabulated enthalpies of 12 reductions of gaseous halides and oxides by H₂, the mean absolute error was 0.46 eV (20% of the mean size) in ωB97M-V, 0.55 (23%) in ωB97M(2) and 0.35 (15%) in CCSD(T). So ωB97M-V missed our pass mark (0.5 eV and 15%). On the 26 reactions by which the slabs' methods were checked, the mean absolute error was 0.72 eV (21% of the mean size) in ωB97M-V, 0.85 (25%) in ωB97M(2) and 0.32 (9.4%) in CCSD(T). On the 3 that burn ligands, the mean absolute error was 1.68 eV (2.7% of the mean size) in ωB97M-V, 1.68 (2.7%) in ωB97M(2) and 0.32 (2.1%) in CCSD(T) (on the 1 that gave a value). No scored case had Rh or Ir.", "enthalpy_at_25_°C_eV": {"CCSD(T)": 7.79, "ωB97M-V": 7.75, "ωB97M(2)": 8.18}}}, "doses": [{"dose": "Pt(CH3)3Cp", "sum": "Pt(CH3)3Cp(g) → Pt(s) + CCHCHC* + 2 C2H2(g) + 4 H2(g)", "steps": [{"step": "Pt(CH3)3Cp(g) → Pt(CH3)3(Cp)*", "rev-vdW-DF2": [-1.28, 0.0, 3.7, 3.6, 3.6], "r²SCAN+rVV10": [-1.66, 0.0, 3.7, 3.6, 3.6], "optB88-vdW": [-1.28, 0.0, 3.7, 3.6, 3.6], "RPBE": [0.25, 0.25, -4.5, -3.9, -3.4]}, {"step": "Pt(CH3)3(Cp)* → Pt(cyclo[CCHCHCHCH])(CH3)3* + H*", "rev-vdW-DF2": [-1.62, 0.56, 8.0, 8.9, 9.5], "r²SCAN+rVV10": [-1.93, 0.63, 7.3, 8.3, 9.0], "optB88-vdW": [-1.46, 0.52, 8.5, 9.3, 9.8], "RPBE": [-0.66, 0.57, 8.0, 8.8, 9.4], "bonds_at_the_saddle": "C–H 1.51 Å", "log10_prefactor": 13.8}, {"step": "Pt(cyclo[CCHCHCHCH])(CH3)3* → Pt(CH3)3* + cyclo[CCHCHCHCH]*", "rev-vdW-DF2": [-0.04, 0.33, 9.7, 10.3, 10.8], "r²SCAN+rVV10": [-0.11, 0.39, 9.1, 9.8, 10.4], "optB88-vdW": [-0.04, 0.21, 11.0, 11.4, 11.7], "RPBE": [-0.24, 0.08, 12.4, 12.5, 12.7], "bonds_at_the_saddle": "Pt–C 2.79 Å", "log10_prefactor": 13.3}, {"step": "cyclo[CCHCHCHCH]* → CHCHCHCHC*", "rev-vdW-DF2": [-0.52, 1.26, 0.5, 2.8, 4.4], "r²SCAN+rVV10": [-0.66, 1.33, -0.3, 2.1, 3.8], "optB88-vdW": [-0.46, 1.23, 0.7, 3.0, 4.5], "RPBE": [-0.45, 1.21, 1.0, 3.2, 4.7], "bonds_at_the_saddle": "C–C 2.04 Å", "log10_prefactor": 13.8}, {"step": "Pt(CH3)3* → Pt(CH3)2* + CH3*", "rev-vdW-DF2": [-0.18, 0.66, 6.1, 7.2, 8.0], "r²SCAN+rVV10": [-0.26, 0.62, 6.6, 7.6, 8.3], "optB88-vdW": [-0.16, 0.71, 5.6, 6.8, 7.7], "RPBE": [-0.17, 0.88, 3.8, 5.3, 6.4], "bonds_at_the_saddle": "Pt–C 2.17 Å", "log10_prefactor": 13.0}, {"step": "CHCHCHCHC* → CCHCHCHC* + H*", "rev-vdW-DF2": [-0.16, 0.6, 8.5, 9.4, 10.1], "r²SCAN+rVV10": [-0.11, 0.57, 8.8, 9.7, 10.3], "optB88-vdW": [-0.2, 0.63, 8.1, 9.1, 9.9], "RPBE": [-0.37, 0.58, 8.7, 9.6, 10.2], "bonds_at_the_saddle": "C–H 1.43 Å", "log10_prefactor": 14.7}, {"step": "CCHCHCHC* → CHCHCHC* + C*", "rev-vdW-DF2": [1.64, -4.7, -1.7, 0.4], "r²SCAN+rVV10": [0.42, 1.47, -2.9, -0.3, 1.6], "optB88-vdW": [0.72, 1.75, -5.9, -2.7, -0.4], "RPBE": [0.83, 1.87, -7.1, -3.7, -1.3], "bonds_at_the_saddle": "C–C 2.22 Å", "log10_prefactor": 12.7}, {"step": "CHCHCHC* → CCHCHC* + H*", "rev-vdW-DF2": [-0.17, 0.46, 9.1, 9.7, 10.2], "r²SCAN+rVV10": [-0.39, 0.29, 10.9, 11.2, 11.5], "optB88-vdW": [0.06, 0.71, 6.5, 7.6, 8.4], "RPBE": [0.11, 0.77, 5.8, 7.1, 7.9], "bonds_at_the_saddle": "C–H 1.51 Å", "log10_prefactor": 13.8}, {"step": "Pt(CH3)2* → Pt(CH3)* + CH3*", "note": "Its lowest proposed path had no saddle. Any further barrier is the height of a pose on that path over the lowest one.", "rev-vdW-DF2": [-0.04, 0.41, 8.5, 9.1, 9.6], "r²SCAN+rVV10": [-0.14, 0.34, 9.2, 9.8, 10.2], "optB88-vdW": [-0.01, 0.45, 8.0, 8.8, 9.3], "RPBE": [0.06, 0.61, 6.4, 7.4, 8.2], "log10_prefactor": 12.8}, {"step": "Pt(CH3)* → Pt* + CH3*", "note": "Its lowest proposed path had no saddle. Any further barrier is the height of a pose on that path over the lowest one.", "rev-vdW-DF2": [0.22, 5.6, 6.7, 7.5], "r²SCAN+rVV10": [0.2, 5.6, 6.8, 7.6], "optB88-vdW": [0.18, 5.6, 6.8, 7.5], "RPBE": [0.38, 0.86, 3.3, 4.8, 5.9], "log10_prefactor": 12.4}, {"step": "CH3* → CH2* + H*", "times": "3", "rev-vdW-DF2": [0.09, 0.7, 5.6, 6.7, 7.5], "r²SCAN+rVV10": [-0.02, 0.63, 6.4, 7.3, 8.0], "optB88-vdW": [0.22, 0.83, 4.2, 5.6, 6.5], "RPBE": [0.28, 0.88, 3.7, 5.2, 6.2], "bonds_at_the_saddle": "C–H 1.54 Å", "log10_prefactor": 12.9}, {"step": "CH2* → CH* + H*", "times": "3", "rev-vdW-DF2": [-0.62, 0.18, 12.1, 12.3, 12.4], "r²SCAN+rVV10": [-0.77, 0.08, 13.0, 13.1, 13.1], "optB88-vdW": [-0.5, 0.28, 11.0, 11.3, 11.6], "RPBE": [-0.52, 0.27, 11.2, 11.5, 11.7], "bonds_at_the_saddle": "C–H 1.35 Å", "log10_prefactor": 13.9}, {"step": "CH* → C* + H*", "rev-vdW-DF2": [0.46, 1.2, 1.6, 3.6, 5.1], "r²SCAN+rVV10": [0.29, 1.1, 2.6, 4.5, 5.8], "optB88-vdW": [0.55, 1.3, 0.5, 2.8, 4.4], "RPBE": [0.61, 1.36, -0.1, 2.2, 3.9], "bonds_at_the_saddle": "C–H 1.54 Å", "log10_prefactor": 14.2}, {"step": "CH* + C* → CHC*", "times": "2", "rev-vdW-DF2": [0.85, 1.52, -3.2, -0.4, 1.6], "r²SCAN+rVV10": [1.0, 1.57, -3.8, -0.9, 1.2], "optB88-vdW": [0.84, 1.59, -4.0, -1.1, 1.0], "RPBE": [0.84, 1.65, -4.6, -1.5, 0.6], "bonds_at_the_saddle": "C–C 1.52 Å", "log10_prefactor": 13.0}, {"step": "CHC* + H* → C2H2*", "times": "2", "rev-vdW-DF2": [-0.66, 5.6, 6.9, 7.7], "r²SCAN+rVV10": [-0.5, 4.6, 6.0, 7.0], "optB88-vdW": [-0.78, 0.61, 5.9, 7.1, 8.0], "RPBE": [-0.79, 0.6, 6.1, 7.2, 8.0], "bonds_at_the_saddle": "C–H 1.58 Å", "log10_prefactor": 12.5}, {"step": "C2H2* → C2H2(g)", "times": "2", "rev-vdW-DF2": [2.7, 2.7, -10.9, -6.0, -2.6], "r²SCAN+rVV10": [3.07, 3.07, -14.9, -9.3, -5.4], "optB88-vdW": [2.54, 2.54, -9.2, -4.6, -1.4], "RPBE": [1.91, 1.91, -2.5, 0.9, 3.3], "log10_prefactor": 17.7}, {"step": "2 H* → H2*, with no saddle by assumption", "times": "4", "note": "Many starts of H2* fell apart as they relaxed on the learned potential PET-MAD, so the simulation lets it split and rejoin with no saddle, beside any path that has one. DFT didn't test that.", "reaction_energy_eV": {"rev-vdW-DF2": 0.86, "r²SCAN+rVV10": 1.13, "optB88-vdW": 0.69, "RPBE": 0.65}}, {"step": "H2* → H2(g)", "times": "4", "rev-vdW-DF2": [0.06, 0.06, 11.6, 11.6, 11.5], "r²SCAN+rVV10": [0.08, 0.08, 11.4, 11.4, 11.3], "optB88-vdW": [0.07, 0.07, 11.5, 11.5, 11.4], "RPBE": [-0.04, 0.0, 12.7, 12.4, 12.3], "log10_prefactor": 12.1}, {"step": "Pt* → Pt(s)", "reaction_energy_eV": {"rev-vdW-DF2": -1.16, "r²SCAN+rVV10": -1.13, "optB88-vdW": -1.11, "RPBE": -1.03}}]}, {"dose": "CH3CH(CH3)OH", "sum": "CH3CH(CH3)OH(g) + CCHCHC* → CH3C(CH3)O(g) + 2 C2H2(g)", "steps": [{"step": "CH3CH(CH3)OH(g) → CH3CH(CH3)OH*", "rev-vdW-DF2": [-0.75, 0.0, 5.0, 5.0, 4.9], "r²SCAN+rVV10": [-0.95, 0.0, 5.0, 5.0, 4.9], "optB88-vdW": [-0.82, 0.0, 5.0, 5.0, 4.9], "RPBE": [0.12, 0.12, -0.3, 0.1, 0.5]}, {"step": "CH3CH(CH3)OH* → CH3C(CH3)OH* + H*", "note": "In DFT further bonds parted beyond its top.", "rev-vdW-DF2": [-0.25, 0.49, 9.8, 10.4, 10.8], "r²SCAN+rVV10": [-0.39, 0.53, 9.3, 10.0, 10.5], "optB88-vdW": [-0.16, 0.54, 9.2, 9.9, 10.4], "RPBE": [0.1, 0.55, 9.1, 9.8, 10.3], "bonds_at_the_saddle": "C–H 1.92 Å", "log10_prefactor": 14.7}, {"step": "CH3C(CH3)OH* → CH3C(CH3)O* + H*", "rev-vdW-DF2": [0.14, 6.0, 7.1, 7.9], "r²SCAN+rVV10": [0.11, 6.0, 7.1, 7.9], "optB88-vdW": [0.19, 0.79, 5.5, 6.7, 7.5], "RPBE": [-0.08, 0.93, 4.1, 5.5, 6.5], "bonds_at_the_saddle": "O–H 1.58 Å", "log10_prefactor": 13.6}, {"step": "CH3C(CH3)O* → CH3C(CH3)O(g)", "rev-vdW-DF2": [10.2, 11.3, 12.0], "r²SCAN+rVV10": [0.88, 0.88, 8.0, 9.5, 10.5], "optB88-vdW": [0.72, 0.72, 9.7, 10.9, 11.7], "RPBE": [-0.15, 0.0, 13.0, 13.1, 13.1], "log10_prefactor": 17.2}, {"step": "CCHCHC* → CHCHC* + C*", "rev-vdW-DF2": [0.48, 1.83, -5.7, -2.4, 0.0], "r²SCAN+rVV10": [0.31, 1.87, -6.2, -2.8, -0.3], "optB88-vdW": [0.5, 1.83, -5.7, -2.4, 0.0], "RPBE": [0.54, 1.85, -6.0, -2.6, -0.2], "bonds_at_the_saddle": "C–C 2.19 Å", "log10_prefactor": 13.7}, {"step": "CHCHC* → C2H2* + C*", "rev-vdW-DF2": [-0.11, 1.31, -0.1, 2.3, 3.9], "r²SCAN+rVV10": [-0.22, 1.37, -0.7, 1.8, 3.5], "optB88-vdW": [-0.08, 1.28, 0.2, 2.5, 4.1], "RPBE": [-0.05, 1.3, 0.0, 2.3, 4.0], "bonds_at_the_saddle": "C–C 2.11 Å", "log10_prefactor": 13.8}, {"step": "C* + H* → CH*", "rev-vdW-DF2": [-0.46, 0.75, 5.0, 6.4, 7.4], "r²SCAN+rVV10": [-0.29, 0.81, 4.3, 5.8, 6.9], "optB88-vdW": [-0.55, 0.75, 4.9, 6.4, 7.4], "RPBE": [-0.61, 0.75, 4.9, 6.4, 7.4], "bonds_at_the_saddle": "C–H 1.54 Å", "log10_prefactor": 13.0}, {"step": "CH* + C* → CHC*", "values": "as above"}, {"step": "CHC* + H* → C2H2*", "values": "as above"}, {"step": "C2H2* → C2H2(g)", "times": "2", "values": "as above"}]}]}, "competing_reactions": {"fastest_steps_of_each_reactant_and_ligand": {"Pt(CH3)3(Cp)*": [{"step": "Pt(CH3)3(Cp)* → Pt(cyclo[CCHCHCHCH])(CH3)3* + H*", "values": "as above"}, {"step": "Pt(CH3)3(Cp)* → Pt(CH3)3* + (Cp)*", "note": "Its top isn't a converged saddle, but is held where a learned potential's was.", "rev-vdW-DF2": [-2.43, 0.56, 7.5, 8.5, 9.1], "r²SCAN+rVV10": [-2.7, 0.49, 8.2, 9.1, 9.6], "optB88-vdW": [-2.38, 0.6, 7.0, 8.1, 8.8], "RPBE": [-1.78, 0.92, 3.7, 5.3, 6.4], "log10_prefactor": 13.4}, {"step": "Pt(CH3)3(Cp)* + H* → Pt(CH3)3* + CpH*", "note": "Its top isn't a converged saddle, but is held where a learned potential's was.", "rev-vdW-DF2": [-2.26, 6.8, 8.1, 8.9], "r²SCAN+rVV10": [-2.42, 0.7, 6.6, 7.9, 8.8], "optB88-vdW": [-2.32, 0.7, 6.6, 7.9, 8.8], "RPBE": [-1.77, 0.79, 5.6, 7.0, 8.1], "log10_prefactor": 14.0}, {"step": "Pt(CH3)3(Cp)* → Pt(CH3)3Cp(g)", "rev-vdW-DF2": [1.28, 1.28, 4.8, 7.1, 8.7], "r²SCAN+rVV10": [1.66, 1.66, 0.8, 3.8, 5.8], "optB88-vdW": [1.28, 1.28, 4.8, 7.1, 8.7], "RPBE": [-0.25, 0.0, 13.0, 13.1, 13.1], "log10_prefactor": 18.4}], "CH3CH(CH3)OH*": [{"step": "CH3CH(CH3)OH* → CH3C(CH3)OH* + H*", "values": "as above"}, {"step": "CH3CH(CH3)OH* → CH3CH(CH3)OH(g)", "rev-vdW-DF2": [0.75, 0.75, 9.1, 10.3, 11.1], "r²SCAN+rVV10": [0.95, 0.95, 6.9, 8.5, 9.6], "optB88-vdW": [0.82, 0.82, 8.4, 9.7, 10.6], "RPBE": [-0.12, 0.0, 13.0, 13.1, 13.1], "log10_prefactor": 16.9}, {"step": "CH3CH(CH3)OH* → CH3CH(CH3)O* + H*", "rev-vdW-DF2": [0.38, 0.82, 5.3, 6.5, 7.4], "r²SCAN+rVV10": [0.13, 0.83, 5.3, 6.5, 7.3], "optB88-vdW": [0.47, 0.86, 5.0, 6.3, 7.1], "RPBE": [0.84, 1.02, 3.3, 4.8, 5.9], "bonds_at_the_saddle": "O–H 1.68 Å", "log10_prefactor": 13.8}], "CH3*": [{"step": "CH3* → CH2* + H*", "values": "as above"}, {"step": "CH3* → CH3(g)", "rev-vdW-DF2": [2.28, 2.28, -7.2, -3.2, -0.5], "r²SCAN+rVV10": [2.24, 2.24, -6.8, -2.9, -0.2], "optB88-vdW": [2.25, 2.25, -6.9, -3.0, -0.3], "RPBE": [1.75, 1.75, -1.6, 1.4, 3.5], "log10_prefactor": 16.8}], "(Cp)*": [{"step": "(Cp)* → cyclo[CCHCHCHCH]* + H*", "rev-vdW-DF2": [0.78, 1.35, 0.6, 2.9, 4.5], "r²SCAN+rVV10": [0.66, 1.3, 1.1, 3.3, 4.9], "optB88-vdW": [0.89, 1.45, -0.5, 2.0, 3.7], "RPBE": [0.88, 1.46, -0.6, 1.9, 3.7], "bonds_at_the_saddle": "C–H 1.68 Å", "log10_prefactor": 14.7}, {"step": "(Cp)* → CHCHCHCHCH*", "rev-vdW-DF2": [0.36, 1.44, -1.4, 1.2, 3.0], "r²SCAN+rVV10": [0.25, 1.44, -1.5, 1.1, 3.0], "optB88-vdW": [0.42, 1.52, -2.2, 0.5, 2.4], "RPBE": [0.45, 1.54, -2.5, 0.3, 2.2], "bonds_at_the_saddle": "C–C 2.06 Å", "log10_prefactor": 13.8}]}, "the_precursor_alone": {"about": "One dose and purge of the precursor on the clean face at 400 °C, in rev-vdW-DF2's simulation.", "gases_given_off_less_taken_up_per_nm2": {"H2(g)": 9.4, "Pt(CH3)3Cp(g)": -2.0, "CH4(g)": 0.28}, "left_on_each_nm2": {"CCHCHC*": 3.2, "CCHCHCHC*": 0.57, "C*": 0.14}, "one_of_its_routes": "Pt(CH3)3Cp(g) → Pt(s) + CCHCHCHC* + 3/4 CCHCHC* + 19/4 H2(g)", "steps": [{"step": "Pt(CH3)3Cp(g) → Pt(CH3)3(Cp)*", "values": "as above"}, {"step": "Pt(CH3)3(Cp)* → Pt(cyclo[CCHCHCHCH])(CH3)3* + H*", "values": "as above"}, {"step": "Pt(cyclo[CCHCHCHCH])(CH3)3* → Pt(CH3)3* + cyclo[CCHCHCHCH]*", "values": "as above"}, {"step": "cyclo[CCHCHCHCH]* → CHCHCHCHC*", "values": "as above"}, {"step": "Pt(CH3)3* → Pt(CH3)2* + CH3*", "values": "as above"}, {"step": "CHCHCHCHC* → CCHCHCHC* + H*", "values": "as above"}, {"step": "Pt(CH3)2* → Pt(CH3)* + CH3*", "values": "as above"}, {"step": "Pt(CH3)* → Pt* + CH3*", "values": "as above"}, {"step": "CH3* → CH2* + H*", "times": "3", "values": "as above"}, {"step": "CH2* → CH* + H*", "times": "3", "values": "as above"}, {"step": "CH* → C* + H*", "times": "9/4", "values": "as above"}, {"step": "CH* + C* → CHC*", "times": "3/4", "values": "as above"}, {"step": "CHC* + H* → C2H2*", "times": "3/4", "values": "as above"}, {"step": "C2H2* + C* → CHCHC*", "times": "3/4", "rev-vdW-DF2": [0.11, 1.41, -1.6, 1.0, 2.8], "r²SCAN+rVV10": [0.22, 1.59, -3.5, -0.6, 1.5], "optB88-vdW": [0.08, 1.36, -1.1, 1.4, 3.2], "RPBE": [0.05, 1.35, -0.9, 1.5, 3.3], "bonds_at_the_saddle": "C–C 2.11 Å", "log10_prefactor": 13.4}, {"step": "CHCHC* + C* → CCHCHC*", "times": "3/4", "rev-vdW-DF2": [-0.48, 1.35, -1.1, 1.4, 3.2], "r²SCAN+rVV10": [-0.31, 1.56, -3.3, -0.5, 1.5], "optB88-vdW": [-0.5, 1.33, -0.9, 1.5, 3.3], "RPBE": [-0.54, 1.31, -0.7, 1.7, 3.4], "bonds_at_the_saddle": "C–C 2.19 Å", "log10_prefactor": 13.3}, {"step": "2 H* → H2*, with no saddle by assumption", "times": "19/4", "values": "as above"}, {"step": "H2* → H2(g)", "times": "19/4", "values": "as above"}, {"step": "Pt* → Pt(s)", "values": "as above"}]}, "by_thermodynamics": {"about": "Each reactant's most favourable overall reaction by itself or with the film, whatever its rate, among the calculated solids and this network's gases, by rev-vdW-DF2's free energy at 300 °C.", "Pt(CH3)3Cp": {"reaction": "Pt(CH3)3Cp(g) → Pt(s) + 9/2 C(s) + 7/2 CH4(g)", "electronic energy, and free energy at 200, 300 and 400 °C with each gas at 1 bar, in eV": {"rev-vdW-DF2": [-4.91, -6.23, -6.48, -6.71], "r²SCAN+rVV10": [-5.05, -6.37, -6.62, -6.85], "optB88-vdW": [-4.97, -6.28, -6.53, -6.77], "RPBE": [-4.32, -5.64, -5.89, -6.12]}, "agreement": "The functionals agree on the sign at 300 °C, where they differ by up to 0.73 eV, or 11% of its mean size."}, "CH3CH(CH3)OH": {"reaction": "CH3CH(CH3)OH(g) → 1/2 C(s) + 1/2 CO2(g) + 2 CH4(g)", "electronic energy, and free energy at 200, 300 and 400 °C with each gas at 1 bar, in eV": {"rev-vdW-DF2": [-0.65, -1.7, -1.89, -2.07], "r²SCAN+rVV10": [-0.63, -1.68, -1.87, -2.05], "optB88-vdW": [-0.7, -1.75, -1.94, -2.12], "RPBE": [-0.94, -1.99, -2.18, -2.36]}, "agreement": "The functionals agree on the sign at 300 °C, where they differ by up to 0.31 eV, or 16% of its mean size."}}, "decomposition_in_the_gas": {"method": "Single points in Gaussian bases in our DFT code, on PBE0-D3(BJ) structures, for the single steps that a search with the learned potential OrbMol-v2 found likeliest. Saddles have transition-state theory's rates, and bonds that break without one a ceiling, from rejoining at every collision. The rates are for 10 Pa of the vapour in 100 Pa of N2, and are forward ones alone, so less is lost where the products rejoin. Surfaces, chains and routes of several steps aren't counted, and can be far faster. Against 5 measured rates of silanes' and aluminium alkyls' eliminations at high pressure, the rates were off by a mean factor of 18.1 in ωB97M-V, 19.8 in PBE0-D3(BJ) and 86.0 in r²SCAN-D4. As free-energy barriers, in ωB97M-V, 8 differences between them of over 0.2 eV (0.68 on average) were 29% off, and 100% had the right sign. So ωB97M-V missed our pass mark (tenfold, with differences under 50% off and 85% right in sign). No transition metal's rate was checked, nor the slowing at low pressure. These rates aren't in the simulation.", "Pt(CH3)3Cp": {"fastest_at_400_°C": "Pt(CH3)3Cp → Pt(CH3)2Cp + CH3", "doubts": ["The total lacks Pt(CH3)3Cp → Pt(cyclo[CCHCHCHCH])(CH3)2 + CH4, which has no rate but may be faster."], "log10 of a ceiling on the calculated channels' forward rate per second at 200, 300 and 400 °C": {"ωB97M-V": [-4.9, -0.8, 2.1], "PBE0-D3(BJ)": [-4.5, -0.5, 2.4], "r²SCAN-D4": [-3.4, 0.5, 3.2], "ωB97M(2)": [-6.5, -2.1, 1.0], "CCSD(T)": [-6.0, -1.7, 1.3]}}, "CH3CH(CH3)OH": {"fastest_at_400_°C": "CH3CH(CH3)OH → CH3CHCH2 + H2O", "log10 of the calculated channels' forward rate per second at 200, 300 and 400 °C": {"ωB97M-V": [-16.1, -10.9, -7.3], "PBE0-D3(BJ)": [-15.7, -10.5, -6.9], "r²SCAN-D4": [-14.0, -9.2, -5.6], "ωB97M(2)": [-16.6, -11.3, -7.6], "CCSD(T)": [-16.9, -11.6, -7.8]}}}}, "simulated_growth": {"about": "Simulated every 25 °C. Growth is the metal's atoms a nm² in the last cycle, and counts from 0.15. It's unlimited, as in chemical vapour deposition, if it's over 30 or if a dose of the precursor by itself still deposits over a quarter as much after 200 to 1,900 s of it, on the shared steps, which lack any traps or routes that this cycle's add. That deposit may then still be changing, by tenfold or more. What one reactant deposits otherwise is named at about that share, and etching is a net loss of the metal. Such rates assume an endless supply of gas. Self-limited growth needn't be saturated, since the cycle may clear the residues that stop a reactant by itself. A window is where growth is self-limited, the metal's share of the deposit is within 9 at.% of the film's, the precursor doesn't go on depositing with its residues, and no foreign solid is named. One is named only if it's favoured at the end of every dose (in unlimited growth, of the precursor's), among the elements and the incomplete set of compounds, nearly all binary, that were calculated. The face also has to hold over one atom a nm² of each of its foreign elements, even if only in whole ligands, so a solid may be favoured within a window too. Of several, the one that gains most for each of its atoms is named, though another may be more stable. All four functionals put every checked deposition from a halide, a carbonyl or RuO4 too far uphill, by about half of its enthalpy's mean size, so a lack of growth, or etching, may be false even where they agree.", "doubt": "As the precursor lands, a ligand already lets go of much of its hold on the metal, so its binding includes that, and its first barriers aren't those of the whole molecule. Whether a search finds such a form is partly chance, and can make similar precursors' binding differ by over 2 eV. The precursor's carbon has no sink in the model's main runs, so any that stays shuts the face, and limits the growth by assumption. A lack of deposition by the precursor alone, or a window's upper end, is therefore no sign that it's stable. In the other limit, if its carbon can also become graphite with no barrier, which may be too easy, the precursor alone first goes on depositing at 425 °C in rev-vdW-DF2. Only bare C atoms and chains become graphite, so any other fragments can jam the face, and delay that by over 100 K.", "rev-vdW-DF2": {"outcomes": {"50 to 600 °C": "no growth of Pt, with solid C favoured"}, "°C": [100, 150, 200, 250, 300, 350, 400], "Pt in a cycle": [0.0071, 0, 0, 0, 0, 0, 0], "Pt from the precursor alone, with no sink for its carbon": [0.0077, 0.011, 0.0077, 0, 0, 0, 0], "Pt from the precursor alone, if its residues can form solids, and its carbon graphite, with no barrier": [0.017, 0.027, 0.0063, 0, 0, 0.014, 0], "C left in broken ligands by its first dose": [4.6, 3.4, 5.6, 12, 15, 16, 16], "at_400_°C_where_the_cycles_give_no_growth": {"left_on_each_nm2": {"CCHCHC*": 4.5}, "most_limiting_step": "The face is still slowly filling with C, of which the doses remove less than they bring."}}, "r²SCAN+rVV10": {"outcomes": {"50 to 650 °C": "no growth of Pt, with solid C favoured"}, "°C": [100, 150, 200, 250, 300, 350, 400], "Pt in a cycle": [0, 0, 0, 0, 0, 0, 0], "Pt from the precursor alone, with no sink for its carbon": [0.013, 0, 0, 0, 0, 0, 0], "Pt from the precursor alone, if its residues can form solids, and its carbon graphite, with no barrier": [0.028, 0.099, 0.014, 0, 0.026, 0.011, 0], "still_changing_in_the_last_cycle": "100 °C", "C left in broken ligands by its first dose": [3.9, 4.2, 7.0, 13, 16, 16, 17], "at_400_°C_where_the_cycles_give_no_growth": {"left_on_each_nm2": {"CCHCHC*": 4.5}, "most_limiting_step": "The face is still slowly filling with C, of which the doses remove less than they bring."}}, "optB88-vdW": {"°C": [100, 150, 200, 250, 300, 350, 400], "Pt in a cycle": [0, 0, 0, 0, 0, 0, 0], "Pt from the precursor alone, with no sink for its carbon": [0.011, 0, 0, 0, 0, 0, 0.0087], "Pt from the precursor alone, if its residues can form solids, and its carbon graphite, with no barrier": [0.01, 0, 0.0058, 0.02, 0, 0, 0.0066], "C left in broken ligands by its first dose": [7.6, 4.7, 8.1, 14, 17, 16, 16], "at_400_°C_where_the_cycles_give_no_growth": {"left_on_each_nm2": {"CCHCHC*": 4.4}, "most_limiting_step": "The face is still slowly filling with C, of which the doses remove less than they bring."}}, "RPBE": {"outcomes": {"50 to 650 °C": "no growth of Pt"}, "°C": [100, 150, 200, 250, 300, 350, 400], "Pt in a cycle": [0, 0, 0, 0, 0, 0, 0], "Pt from the precursor alone, with no sink for its carbon": [0, 0, 0, 0, 0, 0, 0], "Pt from the precursor alone, if its residues can form solids, and its carbon graphite, with no barrier": [0, 0, 0, 0, 0, 0, 0], "C left in broken ligands by its first dose": [0, 0, 0, 0, 0, 0, 0], "at_400_°C_where_the_cycles_give_no_growth": {"left_on_each_nm2": {}, "most_limiting_step": "Pt(CH3)3(Cp)* → Pt(cyclo[CCHCHCHCH])(CH3)3* + H*, in the dose and purge of Pt(CH3)3Cp. Its barrier on the bare face is 0.57 eV. Made ten times faster both ways, it raises the growth a few cycles later from 2.1e-06 to 2.1e-05, the most of 36 tried that pile up no residue. Over the last 20 of 200 more cycles the mean growth is 2e-05 with that haste, and 2.1e-06 without."}}, "rev-vdW-DF2, if every adsorbate crowds every other": {"50 to 600 °C": "no growth of Pt, with solid C favoured", "625 to 650 °C": "self-limited growth, with solid C favoured"}}, "one_simulated_cycle": {"about": "Only the largest amounts are given.", "doses": [{"dose": "Pt(CH3)3Cp", "gases_given_off_less_taken_up": {"H2(g)": 0.84, "C2H2(g)": 0.12}, "left_after_its_purge": {"CCHCHC*": 4.2, "C*": 0.22, "C2*": 0.06}}, {"dose": "CH3CH(CH3)OH", "gases_given_off_less_taken_up": {"H2(g)": 1800, "CH3CH(CH3)OH(g)": -1800, "CH3C(CH3)O(g)": 1000, "CH3C(CH2)OH(g)": 750, "C2H2(g)": 2.3, "CO(g)": 1.3, "CH2CO(g)": 0.53}, "left_after_its_purge": {"CCHCHC*": 3.7, "C*": 0.7, "C2*": 0.07}}]}, "simulated_window_up_to_400_°C": {"rev-vdW-DF2": "none", "r²SCAN+rVV10": "none", "optB88-vdW": "none", "RPBE": "none", "agreement": "No functional has one.", "rev-vdW-DF2, if every adsorbate crowds every other": "none", "rev-vdW-DF2, if the steps whose tops weren't found have no barrier": "none"}}